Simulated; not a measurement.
{"formula": "RbK3Pd2As2", "space_group": "Pm", "property": "magnetic ground state among collinear orders", "method": {"name": "r²SCAN+rVV10", "program": "dft", "known_error": "On metals with no moment on V to Ni or in an f shell in our tests, it told rightly whether a magnet has a net moment or is an antiferromagnet in 4 of 7, gave moments to 7 of 18 that have no magnetic order, and made weak magnets' moments several times too large. Its competing phases and elements may have used any of our builds. Put on one zero, their energies agreed within 0.13 meV per atom in nine of ten, but about one magnetic run in fifty ended in another state."}, "notes": ["The moments are spins alone, and a site's is that within a sphere whose radius is about 0.4 of its atom's shortest bond.", "A label such as As1 counts that element's sites, in the structure's order.", "r²SCAN+rVV10 can give a metal moments that are too large, or that the real one lacks, and can choose the wrong order."], "caution": "Some of these results are doubtful; see the notes after them.", "values": {"magnetic_order": "ferromagnetic", "kind_of_order_is_decided_in_this_method": false, "net_moment_μB_per_formula_unit": 1.03, "magnetisation_T": 0.054, "site_moments_μB": {"Pd": 0.16, "As1": 0.13, "As2": 0.11}, "spin_polarisation_at_fermi_level_percent": -41, "list_of_orders": [{"order": "parallel spins", "energy_meV_per_magnetic_atom": 0}, {"order": "spins opposed in all of the Pd–Pd pairs at 2.87 Å, none at 2.91 Å and all at 6.20 Å", "energy_meV_per_magnetic_atom": 11.3}, {"order": "spins opposed in all of the Pd–Pd pairs at 2.87 Å, none at 2.91 Å and none at 6.20 Å", "energy_meV_per_magnetic_atom": 12.5}, {"order": "spins opposed in none of the Pd–Pd pairs at 2.87 Å, all at 2.91 Å and all at 6.20 Å", "energy_meV_per_magnetic_atom": 19.7}]}, "structure": {"cell": {"a": 6.201, "b": 5.785, "c": 6.421, "beta": 104.23}, "sites": [["Rb", "1a", 0, 0, 0], ["K", "1a", 0.3505, 0, 0.6644], ["K", "1b", 0.0613, 0.5, 0.351], ["K", "1b", 0.7162, 0.5, 0.6858], ["Pd", "2c", 0.5303, 0.2516, 0.1829], ["As", "1a", 0.7791, 0, 0.4357], ["As", "1b", 0.2911, 0.5, 0.9177]], "relaxed_in": "r²SCAN+rVV10", "starting_structure": "a calculated one from the Open Quantum Materials Database"}, "ground_state": {"method": "r²SCAN+rVV10", "program": "dft", "energy_above_hull_meV_per_atom": 2}, "notes_on_the_results": {"notes": ["By their coarse meshes of k-points, the list's energies can be several meV off.", "The polarisation is averaged over about 0.1 eV, and is negative since it favours the minority spin.", "The magnetic order is undecided, since a rougher run with opposed spins, which are slight within the atomic spheres, ended near or below parallel spins and wasn't followed up. The values are for the lowest of the other states.", "No state is clearly lower than this one, of those found from 17 collinear starts. The list's distances and energies, per Pd, are from rougher runs with fewer k-points, on the structure relaxed from parallel spins. With the two compared states relaxed and with the full k-points, the best other state, which has no moments, lies 28 meV per Pd higher. An order that turns over less often, as with two layers up and two down, or unevenly, as with one spin in four, lies closer to parallel spins, at +10.5 meV per Pd with the full k-points, but isn't counted as the best other state. At least one more order whose period is longer than the shortest in its direction lies closer too, and isn't counted either. The list leaves out the state without moments, which lies at +35. One rougher run, whose opposed spins are slight within the atomic spheres, ended 2.3 meV per Pd above parallel spins, and isn't counted among the other states. So parallel spins may lead by less or not at all."]}}